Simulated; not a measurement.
{"property": "XPS core-level shifts at a defect", "host": "rock-salt MgO", "formula": "MgO", "space_group": "Fm-3m", "defect": "Na on a site of Mg next to Sc on a site of Mg", "symbol": "Na_Mg–Sc_Mg(0)", "charge": 0, "series": ["Core-level shifts of Na in rock-salt MgO", "Core-level shifts of Sc in rock-salt MgO", "Core-level shifts of the host's atoms around a guest on a site of Mg next to Sc on a site of Mg in rock-salt MgO"], "method": "Every value is calculated by DFT, and not measured, in the plane-wave PAW program VASP 6.6.1. The cell has 160 sites, on a lattice from r²SCAN in our DFT code, with one mean-value k-point, a cutoff of 410 eV, a finer grid for the density than usual and the PAW files Mg_GW, Na_pv, O and Sc_sv. The start is the lowest state of this charge in an earlier search of many sites, shapes and spins, in r²SCAN and HSE06. Its relaxation is in the meta-GGA r²SCAN, as a closed shell. That state's bonds, charges and core levels are used to choose at most three atoms, within 5.5 Å of the defect. On that structure, r²SCAN, the screened hybrid HSE06 and the GGA PBEsol give each one's binding energy as the difference of two total energies (ΔSCF), without and with a whole core hole. Its electron leaves the cell, the valence electrons relax, and the atoms and the other core electrons are held. The hole has no spin, and there is no spin–orbit coupling. Such an energy holds a constant of the PAW file, so only its shift is given, from a reference in the same supercell. Our own code aligns each cell with the perfect one by its far atoms' core levels, and takes out the potential of a charged defect's images, as Kumagai and Oba's point charges (Phys. Rev. B 89, 195205) in the crystal's calculated static permittivity. Bader charges are from critic2, with the smooth valence density summed in the whole density's basins, so they can differ from all-electron ones. The warm-ups start from neutral atoms' density, which in a charged cell draws a harmless warning from VASP's mixer (BRMIX).", "definitions": "A positive shift is to a higher binding energy. It's that between two peaks of one sample, with one Fermi level, in the limit of few defects. A defect that moves the Fermi level also moves all the peaks together, which isn't counted. A charged defect's own potential is counted, with no screening by free carriers or by a nearby defect of the other sign. The initial-state part is from the Kohn–Sham core level in the ground state, and the screening part is the rest, which is negative where the electrons screen the hole better than at the reference. The final state is the one that an SCF with a closed shell reached, and there are no satellites, widths or intensities. Few atoms lie beside a dilute defect, so a shift doesn't show that its peak could be seen. A small v is a vacancy.", "lab_check": "This method missed its lab check, whose mark was a mean miss of 25%. On 36 shifts of a host's atom with one or two known bonds changed, r²SCAN's mean miss was 0.63 eV, or 56% of the measured shifts' mean size (59% in HSE06 and 52% in PBEsol). Of the 34 that were measured at 0.3 eV or more, it gave 33 the right sign and 1 almost no shift, but it gave the smaller shift of Si–H in silicon the wrong sign. All are lines of O, C, Si, Ge or As, so no metal's line was checked, and none was measured at a lone defect in a bulk crystal. They are of the same bond at a surface, at an interface or in a film, where its strain, screening and charge differ. Our shift was too large in 13 of the 14 where our defect was charged (mostly O–H), and too small in 15 of the 22 where it was neutral. On 6 shifts between two forms of a guest, mostly in heavily doped or implanted samples, r²SCAN's mean miss was 2.55 eV (89%), with every sign right. Most of that miss is from two shifts in SiO₂ between forms of opposite charge, which it made about 2.5 times too large.", "known_error": "In our tests in r²SCAN, a cell about twice as large moved 35 shifts at 16 charged defects by a mean 0.02 eV (1.5% of their mean size) and at most 0.08, and 12 shifts at 6 neutral ones by a mean 0.04 eV (6%) and at most 0.15, at a deep defect in silicon. A cutoff of 600 eV with harder PAW files for the light elements moved 20 shifts by a mean 0.01 eV (0.7%). Like atoms' core levels in the perfect cells differ by up to 0.04 eV, and mostly by under 0.01, so a shift of under 0.1 eV means little. Searching 61 defects again, with three times the random moves, found a lower state at 7 of their 183 stable charges (4%).", "lines": [{"line": "Na 1s", "atom": "Na1", "which": "the defect's own Na", "neighbours_in_r²SCAN": "6 O at 2.19 to 2.24 Å", "Bader_charge_in_r²SCAN_e": 0.82, "against": "the line of Na_Mg(-1) in the same crystal", "shift_eV": {"r²SCAN": 0.51, "HSE06": 0.51, "PBEsol": 0.5}, "agreement_between_methods": "The three methods agree on the sign. They span 0.01 eV, or 2% of their mean size.", "parts_in_r²SCAN_eV": {"initial_state": 0.53, "screening": -0.02}, "alignment_and_images_included_in_r²SCAN_eV": 0.4, "reference_sites_in_r²SCAN": [{"neighbours": "6 O at 2.22 Å", "Bader_charge_e": 0.82}]}, {"line": "Sc 2p", "atom": "Sc2", "which": "the defect's own Sc", "neighbours_in_r²SCAN": "6 O at 2.08 to 2.13 Å", "Bader_charge_in_r²SCAN_e": 2.02, "against": "the line of Sc_Mg(+1) in the same crystal", "shift_eV": {"r²SCAN": -0.45, "HSE06": -0.45, "PBEsol": -0.44}, "agreement_between_methods": "The three methods agree on the sign. They span 0.01 eV, or 2% of their mean size.", "parts_in_r²SCAN_eV": {"initial_state": -0.44, "screening": -0.01}, "alignment_and_images_included_in_r²SCAN_eV": -0.37, "reference_sites_in_r²SCAN": [{"neighbours": "6 O at 2.10 Å", "Bader_charge_e": 2.02}]}, {"line": "O 1s", "atom": "O4", "which": "the O whose bonds the defect changes most, or one of several such, which is on or near a site of its own, 2.1 Å from the nearest part of the defect", "neighbours_in_r²SCAN": "4 Mg at 2.03 to 2.14 Å, 1 Sc at 2.08 Å and 1 Na at 2.24 Å", "Bader_charge_in_r²SCAN_e": -1.58, "against": "the line of O in the perfect crystal", "shift_eV": {"r²SCAN": -0.04, "HSE06": -0.02, "PBEsol": -0.05}, "agreement_between_methods": "The three methods agree that it's within 0.1 eV of zero. They span 0.03 eV.", "parts_in_r²SCAN_eV": {"initial_state": 0.16, "screening": -0.2}, "alignment_and_images_included_in_r²SCAN_eV": 0.03, "reference_sites_in_r²SCAN": [{"neighbours": "6 Mg at 2.10 Å", "Bader_charge_e": -1.67}]}], "structure_in_r²SCAN": {"shape": "One Na lies on a 6-fold site of Mg, with 6 O at 2.19 to 2.24 Å. One Sc lies on a 6-fold site of Mg, with 6 O at 2.08 to 2.13 Å. Those two atoms are 2.98 Å apart.", "largest_force_eV_per_Å": 0.02, "nearest_and_most_shifted_atoms": {"columns": "atom, x, y and z (Å from the defect's middle), Bader charge (e), and initial-state shift (eV; Mg 2p, Na 1s, O 1s and Sc 2p) from its own site in the perfect crystal, or for one of the defect's own atoms from its reference", "rows": ["Na1 -1.054 0.000 -1.052 +0.82 +0.53", "Sc2 1.054 0.000 1.052 +2.02 -0.44", "O3 1.189 0.000 -1.019 -1.58 +0.16", "O4 -1.018 0.000 1.187 -1.58 +0.16", "O5 1.078 -2.108 1.077 -1.61 +0.55", "O6 1.078 2.108 1.077 -1.61 +0.55", "O7 1.090 0.000 3.187 -1.61 +0.46", "O8 3.189 0.000 1.090 -1.61 +0.47", "O9 -3.244 0.000 -1.023 -1.65 -0.53", "O10 -1.020 0.000 -3.245 -1.65 -0.53", "O11 -1.017 2.217 -1.020 -1.66 -0.46", "O12 -1.017 -2.217 -1.020 -1.66 -0.46", "Mg13 -3.112 0.000 -3.115 +1.67 -0.10", "Mg14 -3.115 2.085 -1.031 +1.67 -0.08", "Mg15 -3.115 -2.085 -1.031 +1.67 -0.08", "Mg16 -1.028 -2.085 -3.118 +1.67 -0.08"]}, "references": {"Na_Mg(-1)": "One Na lies on a 6-fold site of Mg, with 6 O at 2.22 Å.", "Sc_Mg(+1)": "One Sc lies on a 6-fold site of Mg, with 6 O at 2.10 Å."}, "primitive_cell_Å": ["2.1019 -2.1019 0.0000", "-2.1019 0.0000 -2.1019", "2.1019 2.1019 0.0000"], "supercell_matrix": [[1, 4, 5], [-1, -2, 3], [3, -2, -1]], "nearest_image_Å": 12.6}, "run_times": ["r²SCAN relaxation in VASP, with core levels and a triplet's single point, 3 runs (160 atoms): 269 to 594 s each on 16 vCPUs (AMD EPYC).", "r²SCAN relaxation of the perfect cell in VASP, with core levels (160 atoms): 172 s on 16 vCPUs (AMD EPYC).", "r²SCAN single point in VASP, and its Bader charges in critic2, 4 runs (160 atoms): 252 to 406 s each on 16 vCPUs (AMD EPYC, Intel Xeon).", "r²SCAN single points without a core hole and with each, in VASP, from a semilocal warm-up, 4 runs (160 atoms): 284 to 865 s each on 16 vCPUs (AMD EPYC, Intel Xeon).", "HSE06 single point without a core hole, in VASP, from a semilocal warm-up, 4 runs (160 atoms): 583 to 909 s each on 16 vCPUs (AMD EPYC, Intel Xeon).", "HSE06 single point with a core hole, in VASP, from a semilocal warm-up, 6 runs (160 atoms): 479 to 736 s each on 16 vCPUs (AMD EPYC, Intel Xeon).", "PBEsol single points without a core hole and with each, in VASP, from a semilocal warm-up, 4 runs (160 atoms): 120 to 696 s each on 16 vCPUs (AMD EPYC, Intel Xeon).", "PBEsol single point without a core hole, in VASP, from a semilocal warm-up (160 atoms): 72 s on 16 vCPUs (AMD EPYC)."]}